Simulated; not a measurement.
{"formula": "Rb2K5O2I3", "space_group": "I4/mmm", "property": "spin–orbit splittings at the band edges", "method": {"name": "r²SCAN with spin–orbit coupling", "program": "dft", "known_error": "In our tests on 11 semiconductors with no atom heavier than tellurium, r²SCAN's split-off energies were typically 5% under the measured ones (in Carrier and Wei, arXiv:cond-mat/0403409), while its gaps are usually too narrow, and its spin splittings have had only one test against measurement (Sakano et al., arXiv:1205.3005)."}, "notes": ["The bands, and so the gap, were made self-consistent with spin–orbit coupling, with no atom moved.", "The crystal has an inversion, which with time reversal keeps every level twofold, so no band's spins are split.", "The remaining notes are on the crystal's structure and ground state.", "The gap in r²SCAN+rVV10 is typically 20 to 30% too narrow, by our tests."], "structure": {"cell": {"a": 5.274, "c": 28.43}, "sites": [["Rb", "4e", 0, 0, 0.1868], ["K", "2a", 0, 0, 0], ["K", "8g", 0, 0.5, 0.0919], ["O", "4e", 0, 0, 0.0926], ["I", "2b", 0, 0, 0.5], ["I", "4e", 0, 0, 0.3187]], "relaxed_in": "r²SCAN+rVV10", "starting_structure": "a guess, made by putting other elements into another crystal's structure, and relaxing or resizing it with learned potentials"}, "values": {"r²SCAN_gap_without_the_coupling_eV": 1.69, "r²SCAN_gap_with_the_coupling_eV": 1.68, "valence_top_at": "Γ", "conduction_bottom_at": "Γ", "valence_spin_splitting_meV": 0, "valence_spin_splitting_coefficient_α_eV_Å": 0, "conduction_spin_splitting_meV": 0, "conduction_spin_splitting_coefficient_α_eV_Å": 0}, "ground_state": {"method": "r²SCAN+rVV10", "program": "dft", "energy_above_hull_meV_per_atom": 0, "magnetic_order": "none"}, "notes_on_the_results": {"notes": ["Without the coupling, neither edge is a threefold level that lies clear of the other bands, so no split-off energy is given."]}, "run_times": {"this_property": ["r²SCAN single point, 2 runs (12 atoms): 10 s (25 k-points) and 18 s (100 k-points) on 4 vCPUs (Intel Xeon).", "r²SCAN single point with band energies, 2 runs (12 atoms, 25 k-points): 11 s (bands at 29 k-points) and 11 s (bands at 3 k-points) on 4 vCPUs (Intel Xeon).", "r²SCAN+SOC single point with band energies (12 atoms, 25 k-points, with a search for the band edges over many further k-points): 8 s on 16 vCPUs (AMD EPYC).", "Together these used 5.5 vCPU-minutes."]}}